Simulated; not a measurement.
{"formula": "Ge", "space_group": "Fd-3m", "property": "a dopant's or impurity's charge states, levels and formation energy", "of": {"defect": "Mn on Ge's site"}, "series": ["Guests on Ge's site in Ge (Fd-3m)", "Mn on Ge's site in different crystals"], "results": {"r²SCAN": {"method": {"name": "r²SCAN supercell at one k-point, searched from several starting structures in PBEsol, corrected for its size, and set against HSE06's band edges, with the energies of the states that are stable or nearly so from a larger supercell of 128 atoms at four k-points", "program": "VASP 6.6.1 for the supercells and the alignment of the band edges, and our DFT code for the host's permittivities, gap in HSE06 and competing phases, with our own scripts for the search, the relaxations and the size correction", "known_error": "As it's run here, against 45 measured levels of 3d metals on a site (19 in Si or Ge), this method was 0.21 eV off on average, or 17% of the gap (101% at worst), and mostly too high, where guessing mid-gap is 24% off. Any that it didn't find in the gap (8) count as at its edge. That missed our pass mark, since it often mistook the change from one guest to another. As it's run here, 30 levels of 3d metals were 0.19 eV from measured ones on average, or 22% of their mean depth, and mostly too high. Any that it didn't find in the gap (1) count as at its edge. For impurities of all sorts it missed our pass mark in Ge, since it lacked over a fifth of the levels and it often mistook the change from one guest to another: 29 levels were 24% of the gap off on average, and mostly too high. The tests of the method as it's run here weren't blind: the calculation, and our rules for which values count, were refined after results on those cases had been seen, though nothing was fitted to them. With earlier builds and no larger supercell, a blind test passed our mark on 28 levels of Ti to Cu, nearly all in tetrahedral semiconductors, whose depths were 0.18 eV from measured ones on average (21% of the mean depth), though both in gaps of over 3.5 eV were 0.8 eV too high. Formation energies were checked only for 8 interstitial 3d metals in Si, and were 0.43 eV (16%) from measured ones on average, and mostly too low.", "formation_energies": "They are VASP's, all lowered by 0.02 eV, which is our DFT code's difference from it on single points at a charge of −1, each with its own elements. That is because VASP's PAW files here are lighter."}, "values": {"host_band_gap_in_HSE06_eV": 0.76, "stable_charges": null, "transition_levels": [{"charges": "0/-1", "above_valence_band_eV": null, "below_conduction_band_eV": null}, {"charges": "-1/-2", "above_valence_band_eV": 0.63}], "formation_energy_with_fermi_level_at_valence_band_top_eV": {"0": null, "-1": 1.92, "-2": 2.55}, "formation_energy_with_fermi_level_in_mid_gap_eV": null, "growth_for_these_energies": {"favours_the_defect": "most", "chemical_potentials_from_elements_at_0_K_eV": {"Mn": -0.45, "Ge": 0.0}, "in_equilibrium_with": ["solid Mn₅Ge₃ from the Materials Project"]}, "unpaired_electrons": {"0": 3, "-1": 4, "-2": 5}}, "bader_charges": {"method": "Bader's partition of r²SCAN's density in our DFT code, on VASP's structures and spins, in units of e. They are usually much smaller than formal charges.", "by_the_cell's_charge": {"0": {"guest": 0.62, "atom_that_it_replaces": 0.0, "nearest_neighbours": [{"element": "Ge", "count": 4, "mean_charge": -0.17, "in_the_perfect_crystal": 0.0}]}, "−1": {"guest": 0.64, "atom_that_it_replaces": 0.0, "nearest_neighbours": [{"element": "Ge", "count": 4, "mean_charge": -0.19, "in_the_perfect_crystal": 0.0}]}, "−2": {"guest": 0.65, "atom_that_it_replaces": 0.0, "nearest_neighbours": [{"element": "Ge", "count": 4, "mean_charge": -0.21, "in_the_perfect_crystal": 0.0}]}}}, "second_code": {"method": "Our DFT code repeated the stable states in r²SCAN as single points on VASP's structures and spins, with its own PAW files and its own energies of the elements. It then searched each for a lower electronic state, with the spin free and the atoms held. The structures, the band edges, any change in a larger supercell and any hydrogen-like estimate are taken from the first calculation, so those aren't checked.", "levels_above_valence_band": {"(−1/−2)": {"VASP_eV": 0.63, "dft_eV": 0.62, "difference_as_percent_of_the_gap": -1.3}}, "search_by_charge": {"0": "It found no state more than 0.05 eV lower.", "−1": "It found no state more than 0.05 eV lower.", "−2": "It found no state more than 0.05 eV lower."}}}, "HSE06": {"method": {"name": "HSE06 supercell at one k-point, with the atoms relaxed from where r²SCAN left them after a search in PBEsol, and corrected for its size, with r²SCAN's changes of energy in a larger supercell of 128 atoms at four k-points", "program": "Our DFT code, after the semilocal runs in VASP 6.6.1, with our own scripts for the search, the relaxations and the size correction", "known_error": "As it's run here, against 45 measured levels of 3d metals on a site (19 in Si or Ge), this method was 0.18 eV off on average, or 16% of the gap (101% at worst), where guessing mid-gap is 24% off. Any that it didn't find in the gap (7) count as at its edge. That missed our pass mark, since it often mistook the change from one guest to another. As it's run here, 30 levels of 3d metals were 0.18 eV from measured ones on average, or 21% of their mean depth. Any that it didn't find in the gap (5) count as at its edge. For impurities of all sorts it missed our pass mark in Ge, since it lacked over a fifth of the levels and it often mistook the change from one guest to another: 30 levels were 24% of the gap off on average, and mostly too high. The tests of the method as it's run here weren't blind: the calculation, and our rules for which values count, were refined after results on those cases had been seen, though nothing was fitted to them."}, "values": {"host_band_gap_eV": 0.76, "stable_charges": null, "transition_levels": [{"charges": "0/-1", "above_valence_band_eV": null, "below_conduction_band_eV": null}, {"charges": "-1/-2", "above_valence_band_eV": 0.5, "below_conduction_band_eV": 0.26}], "capture_of_a_carrier": {"check_of_the_relaxation_energy": {"method": "r²SCAN in VASP, on its own structures, corrected for each cell's size", "in_the_first_supercell_at_one_k_point_eV": 0.09, "in_128_atoms_with_four_k_points_eV": 0.03, "note": "With those four the defect's level is a partly filled band, which can hide a real Jahn–Teller distortion, so that cell's value may itself be too low."}, "doubt": "In r²SCAN a larger supercell with four k-points makes the relaxation energy 67% lower. With those four the defect's level is a partly filled band, which can hide a real Jahn–Teller distortion, so that cell's value may itself be too low. Neither cell's value is known to be right. This capture's own is the first cell's, so it and the distance, Huang–Rhys factor, barrier and emission that go with it can't be trusted. The zero-phonon line doesn't depend on it.", "charge_before": -2, "captures": "hole", "zero_phonon_line_eV": 0.5, "relaxation_energy_eV": 0.11, "mean_phonon_energy_meV": 27, "huang_rhys_factor": null, "classical_barrier_to_nonradiative_capture_eV": null, "emission_peak_if_radiative_eV": null, "emission_width_at_300_K_eV": null}}}, "DD-RSH-CAM": {"method": {"name": "DD-RSH-CAM supercell at one k-point, with the atoms relaxed from where r²SCAN left them after a search in PBEsol, and corrected for its size, with r²SCAN's changes of energy in a larger supercell of 128 atoms at four k-points", "program": "Our DFT code, after the semilocal runs in VASP 6.6.1, with our own scripts for the search, the relaxations and the size correction", "known_error": "As it's run here, against 42 measured levels of 3d metals on a site (19 in Si or Ge), this method was 0.23 eV off on average, or 19% of the gap (89% at worst), where guessing mid-gap is 24% off. Any that it didn't find in the gap (7) count as at its edge. That missed our pass mark, since it often mistook the change from one guest to another. It gave no value for 3 more. As it's run here, 27 levels of 3d metals were 0.44 eV from measured ones on average, or 51% of their mean depth. We count that as a miss. Any that it didn't find in the gap (7) count as at its edge. It gave no value for 3 more, which may be the harder ones. For impurities of all sorts it missed our pass mark in Ge, since it lacked over a fifth of the levels and it often mistook the change from one guest to another: 30 levels were 23% of the gap off on average, and mostly too high. The tests of the method as it's run here weren't blind: the calculation, and our rules for which values count, were refined after results on those cases had been seen, though nothing was fitted to them."}, "values": {"host_band_gap_eV": 0.71, "stable_charges": null, "transition_levels": [{"charges": "0/-1", "above_valence_band_eV": null, "below_conduction_band_eV": null}, {"charges": "-1/-2", "above_valence_band_eV": 0.48, "below_conduction_band_eV": 0.24}], "capture_of_a_carrier": {"check_of_the_relaxation_energy": {"method": "r²SCAN in VASP, on its own structures, corrected for each cell's size", "in_the_first_supercell_at_one_k_point_eV": 0.09, "in_128_atoms_with_four_k_points_eV": 0.03, "note": "With those four the defect's level is a partly filled band, which can hide a real Jahn–Teller distortion, so that cell's value may itself be too low."}, "doubt": "In r²SCAN a larger supercell with four k-points makes the relaxation energy 67% lower. With those four the defect's level is a partly filled band, which can hide a real Jahn–Teller distortion, so that cell's value may itself be too low. Neither cell's value is known to be right. This capture's own is the first cell's, so it and the distance, Huang–Rhys factor, barrier and emission that go with it can't be trusted. The zero-phonon line doesn't depend on it.", "charge_before": -2, "captures": "hole", "zero_phonon_line_eV": 0.48, "relaxation_energy_eV": 0.09, "mean_phonon_energy_meV": null, "huang_rhys_factor": null, "classical_barrier_to_nonradiative_capture_eV": null, "emission_peak_if_radiative_eV": null, "emission_width_at_300_K_eV": null}}}}, "explaining_quantities": {"about": "These are for the first supercell, and the charges that came out stable, except those whose energy is only an estimate. Each functional relaxes from the last one's structure, and stops once it's predicted to gain under 8 meV more (16 in r²SCAN, after its first step), so distances may be a few hundredths of an Å off its own minimum, or still the last one's. One k-point can split bonds that should be equal, by as much as 6% for a soft centre in a narrow gap, and so a splitting of that size doesn't show a real distortion. A guest's move off its site may be false too. Orbitals are Kohn–Sham ones at the supercell's one k-point, which misses the band edges, and count from that functional's own valence-band top with no correction for the cell's charge, so they aren't transition levels. The nearest atoms needn't all be bonded.", "host_band_edges_on_r²SCAN's_structure_with_the_mean_potentials_aligned": {"r²SCAN": {"valence_band_top_eV": 0.0}, "HSE06": {"valence_band_top_eV": -0.14, "conduction_band_bottom_eV": 0.62}}, "host_static_permittivity_in_r²SCAN_principal_values": [17.6, 17.6, 17.6], "r²SCAN": {"moments_and_shares": "within VASP's atomic spheres", "nearest_atoms_of_the_replaced_atom_Å": {"Ge": [2.45, 2.45, 2.46, 2.46]}, "by_charge": {"0": {"is_settled": false, "nearest_atoms_Å": {"Ge": [2.44, 2.44, 2.45, 2.45]}, "guest_off_its_site_Å": 0.07, "largest_move_of_a_host_atom_Å": 0.09, "the_cell's_moment_μB": 3, "moment_on_the_guest_μB": 3.67, "highest_filled_orbital": {"eV": -0.23, "percent_on_the_guest": 10}, "lowest_empty_orbital": {"eV": 0.03, "percent_on_the_guest": 22}}, "-1": {"is_settled": false, "nearest_atoms_Å": {"Ge": [2.42, 2.43, 2.43, 2.43]}, "guest_off_its_site_Å": 0.09, "largest_move_of_a_host_atom_Å": 0.11, "the_cell's_moment_μB": 4, "moment_on_the_guest_μB": 3.82, "highest_filled_orbital": {"eV": -0.11, "percent_on_the_guest": 20}, "lowest_empty_orbital": {"eV": 0.54, "percent_on_the_guest": 19}}, "-2": {"is_settled": false, "nearest_atoms_Å": {"Ge": [2.4, 2.4, 2.43, 2.43]}, "guest_off_its_site_Å": 0.15, "largest_move_of_a_host_atom_Å": 0.14, "the_cell's_moment_μB": 5, "moment_on_the_guest_μB": 3.98, "highest_filled_orbital": {"eV": 0.41, "percent_on_the_guest": 18}, "lowest_empty_orbital": {"eV": 1.09, "percent_on_the_guest": 4}}}}, "HSE06": {"moments_and_shares": "Hirshfeld's and Voronoi's, in our DFT code", "nearest_atoms_of_the_replaced_atom_Å": {"Ge": [2.45, 2.45, 2.46, 2.46]}, "by_charge": {"0": {"is_settled": false, "nearest_atoms_Å": {"Ge": [2.47, 2.49, 2.5, 2.5]}, "guest_off_its_site_Å": 0.07, "largest_move_of_a_host_atom_Å": 0.09, "the_cell's_moment_μB": 3, "moment_on_the_guest_μB": 4.06, "highest_filled_orbital": {"eV": -0.27, "percent_on_the_guest": 6}, "lowest_empty_orbital": {"eV": 0.26, "percent_on_the_guest": 17}}, "-1": {"is_settled": false, "nearest_atoms_Å": {"Ge": [2.45, 2.46, 2.46, 2.47]}, "guest_off_its_site_Å": 0.09, "largest_move_of_a_host_atom_Å": 0.09, "the_cell's_moment_μB": 4, "moment_on_the_guest_μB": 4.22, "highest_filled_orbital": {"eV": -0.22, "percent_on_the_guest": 16}, "lowest_empty_orbital": {"eV": 0.72, "percent_on_the_guest": 15}}, "-2": {"is_settled": false, "nearest_atoms_Å": {"Ge": [2.42, 2.42, 2.45, 2.46]}, "largest_move_of_a_host_atom_Å": 0.11, "the_cell's_moment_μB": 5, "moment_on_the_guest_μB": 4.38, "highest_filled_orbital": {"eV": 0.24, "percent_on_the_guest": 13}, "lowest_empty_orbital": {"eV": 1.46, "percent_on_the_guest": 1}}}}, "DD-RSH-CAM": {"moments_and_shares": "Hirshfeld's and Voronoi's, in our DFT code", "nearest_atoms_of_the_replaced_atom_Å": {"Ge": [2.45, 2.45, 2.46, 2.46]}, "by_charge": {"0": {"is_settled": false, "nearest_atoms_Å": {"Ge": [2.51, 2.53, 2.55, 2.55]}, "guest_off_its_site_Å": 0.09, "largest_move_of_a_host_atom_Å": 0.14, "the_cell's_moment_μB": 3, "moment_on_the_guest_μB": 4.37, "highest_filled_orbital": {"eV": -0.17, "percent_on_the_guest": 5}, "lowest_empty_orbital": {"eV": 0.17, "percent_on_the_guest": 15}}, "-1": {"is_settled": false, "nearest_atoms_Å": {"Ge": [2.48, 2.48, 2.5, 2.5]}, "guest_off_its_site_Å": 0.1, "largest_move_of_a_host_atom_Å": 0.11, "the_cell's_moment_μB": 4, "moment_on_the_guest_μB": 4.5, "highest_filled_orbital": {"eV": -0.12, "percent_on_the_guest": 6}, "lowest_empty_orbital": {"eV": 0.66, "percent_on_the_guest": 12}}, "-2": {"is_settled": false, "nearest_atoms_Å": {"Ge": [2.45, 2.45, 2.48, 2.48]}, "guest_off_its_site_Å": 0.14, "largest_move_of_a_host_atom_Å": 0.1, "the_cell's_moment_μB": 5, "moment_on_the_guest_μB": 4.62, "highest_filled_orbital": {"eV": 0.27, "percent_on_the_guest": 11}, "lowest_empty_orbital": {"eV": 1.33, "percent_on_the_guest": 1}}}}}, "structure": {"host": {"relaxed_in": "r²SCAN", "relaxed_by": "our DFT code", "origin_choice": 2, "cell": {"a": 5.676}, "sites": [["Ge", "8a", 0.125, 0.125, 0.125]], "starting_structure": "a measured one from the Crystallography Open Database"}, "defect_in_r²SCAN": {"supercell_vectors_Å": [[8.515, -8.515, 0.0], [8.515, 0.0, 8.515], [0.0, -8.515, 8.515]], "the_16_nearest_atoms_from_the_guest_by_charge_Å": {"0, not settled": [["Ge", 1.41, 1.4, -1.42], ["Ge", -1.41, -1.4, -1.42], ["Ge", -1.45, 1.45, 1.34], ["Ge", 1.46, -1.44, 1.34], ["Ge", 0.01, -2.84, 2.75], ["Ge", -2.84, 0.02, 2.76], ["Ge", 0.02, 2.85, 2.75], ["Ge", 2.86, 0.01, 2.75], ["Ge", -2.85, -2.85, -0.1], ["Ge", 0.01, -2.82, -2.89], ["Ge", -2.84, 2.87, -0.11], ["Ge", -2.82, 0.01, -2.89], ["Ge", 2.87, -2.84, -0.11], ["Ge", 2.86, 2.86, -0.1], ["Ge", 0.03, 2.84, -2.89], ["Ge", 2.84, 0.03, -2.89]], "-1, not settled": [["Ge", -1.35, -1.34, -1.49], ["Ge", 1.43, -1.39, 1.38], ["Ge", -1.39, 1.43, 1.38], ["Ge", 1.37, 1.36, -1.47], ["Ge", 0.03, -2.83, 2.76], ["Ge", -2.83, 0.03, 2.76], ["Ge", -2.8, -2.8, -0.15], ["Ge", 0.01, 2.87, 2.76], ["Ge", 2.87, 0.01, 2.77], ["Ge", 2.84, -2.8, -0.09], ["Ge", -2.8, 2.84, -0.09], ["Ge", 2.83, 2.83, -0.15], ["Ge", -0.01, -2.81, -2.93], ["Ge", -2.82, -0.01, -2.93], ["Ge", 0.04, 2.84, -2.92], ["Ge", 2.84, 0.05, -2.92]], "-2, not settled": [["Ge", -1.41, 1.47, 1.26], ["Ge", 1.47, -1.42, 1.26], ["Ge", -1.32, -1.32, -1.55], ["Ge", 1.34, 1.35, -1.52], ["Ge", -2.82, 0.07, 2.7], ["Ge", 0.07, -2.82, 2.7], ["Ge", 2.87, -0.02, 2.7], ["Ge", -0.02, 2.87, 2.7], ["Ge", -2.78, -2.78, -0.21], ["Ge", 2.82, 2.83, -0.2], ["Ge", 2.87, -2.83, -0.12], ["Ge", -2.83, 2.88, -0.12], ["Ge", -2.8, 0.0, -2.97], ["Ge", 0.0, -2.8, -2.97], ["Ge", 2.83, 0.04, -2.96], ["Ge", 0.04, 2.84, -2.96]]}}}, "notes": {"on all the methods": ["Charges from +3 to −3 were calculated, in a supercell of 54 atoms whose images lie 12.0 Å apart. There, at one mean-value k-point, away from Γ, VASP relaxed 51 defect structures with PBEsol, and then, with r²SCAN, the best at each charge that the defect held. A relaxation stops, often at its first step in the second functional, once it is predicted to gain under 4 meV more in the first or 8 meV in the second (16 after its first step), and that gain is counted. One that runs out of steps may have up to 50 meV left. The size correction (after Kumagai and Oba) uses a static permittivity of 17.6. Across a direct gap of only 0.35 eV that permittivity may be too large, and so the correction too small. Of the structures in PBEsol, 12 began from random distortions, at charges of 0, −1 and −2. Where PBEsol left other forms near the best there, the lowest few were relaxed in r²SCAN too. That stage found no clearly lower state that is counted.", "Only the nearest neighbours are listed, so longer bonds may be left out.", "Every value leaves out spin–orbit coupling, which in r²SCAN narrows the host's gap by 0.09 eV (26%).", "The host was relaxed with its symmetry kept. On a coarser k-mesh that both codes took, VASP's gap with the supercell's PAW files differs from our DFT code's in HSE06 by −0.033 eV (−4.3%), and in DD-RSH-CAM by −0.028 eV (−4.0%).", "DD-RSH-CAM's share of exact exchange comes from the electronic permittivity in r²SCAN, and wasn't made self-consistent. Fitted to the screening in the random-phase approximation on r²SCAN's bands, its inverse range is 1.20 Å⁻¹.", "On r²SCAN's lattice Ge's conduction-band bottom lies at Γ in r²SCAN, and in HSE06 the valleys at Γ and L are level to within 0.01 eV. A shallow donor's estimate takes the mass at Γ, which is much lighter, so it is too shallow.", "The search can still miss a lower structure. In 91 settled defects of a random sample, twelve further random starting structures at each charge that they held lowered the least energy at some Fermi level by over 0.1 eV in 11, in r²SCAN's first supercell. The median of those falls was 0.4 eV (17% of the gap), and the largest 1.9 eV. Counting unstable charges too, 27 of 424 states fell by over 0.1 eV. This record's values include no such further random structures.", "To scale any error here, 0.1 eV is 13% of this crystal's gap in HSE06. The tests and other runs of ours that the methods' notes cite mostly used earlier builds of the programs."], "on r²SCAN": ["Aligned by the mean electrostatic potential, HSE06's valence-band top lies 0.14 eV below r²SCAN's, and its conduction-band bottom 0.23 eV above r²SCAN's, whose gap is 0.39 eV with the supercell's settings. Unless it is said below, a deep level stays put while those edges move, so its depth changes by that edge's shift.", "With r²SCAN, VASP also relaxed the states that are stable or nearly so in a larger supercell, of 128 atoms whose images lie 16.1 Å apart, and corrected them likewise. That changed their energies by +0.16 eV at −1 and −0.04 eV at −2. In that cell they and the perfect crystal were last relaxed with four k-points in place of one, which by itself changed their energies by up to 0.06 eV. One more state was run in that cell, but at a charge of 0, a carrier that was held in the first cell didn't stay localised there by our test, which can be too strict, so its energy is less sure. The results include those changes, while the structures and the relaxation that follows a capture are the first cell's. Any other charge takes the change of the nearest one that was repeated. Counting from the valence-band top, the first cell alone gave (0/−1) at 0.17 eV. Not all of that is settled. A still larger cell might move (−1/−2) and the formation energy by up to as much again, either way.", "At a charge of 0, with three unpaired electrons and 83% of the atoms' spin on one Mn, it has 4 Ge at 2.45 Å, where Ge had 4 Ge at 2.46 Å. At a charge of −1, with four unpaired electrons and 89% of the atoms' spin on one Mn, it has 4 Ge at 2.43 Å, where Ge had 4 Ge at 2.46 Å. At a charge of −2, with five unpaired electrons and 91% of the atoms' spin on one Mn, it has 4 Ge at 2.40 to 2.43 Å, where Ge had 4 Ge at 2.46 Å.", "The following capture's numbers are only for information, and aren't settled, since the energy of one of its two charges isn't. At a charge of 0 the defect can capture an electron from the conduction-band bottom, which frees 0.59 eV. The atoms then move, by 2.1 amu^½ Å in mass-weighted distance, and give 0.13 eV to phonons, so the emission peaks at 0.46 eV. By the forces that set off that motion, the phonons' mean energy is 24 meV, and so the Huang–Rhys factor is 5.5. That makes the band 0.13 eV wide at half its height in the cold, and 0.20 eV at 300 K. The two states' parabolas cross 0.39 eV up, which is the classical barrier to capture without light. Any error in HSE06's gap passes into these energies.", "Where Mn has a partly filled d or f shell, its levels are less sure, since r²SCAN misplaces such a shell. At a charge of +1 a state with four unpaired electrons lay lowest in PBEsol, but had some of its charge in a band. So the one that was kept, with two unpaired electrons, may be an excited state, and that charge more stable than it seems. That near the conduction-band bottom, and at so high a charge, (−1/−2) may not lie in the gap at all, given the error of the correction for the cell's size.", "At a charge of 0 the larger supercell gave no usable energy for its lowest state, so that charge's energy and levels aren't settled. That charge may be the lowest in mid-gap, so the energy there isn't settled.", "These numbers aren't settled, and are only for information. The charges that came out stable are 0, −1 and −2. With the Fermi level at the valence-band top, the formation energy came out at 1.75 eV at a charge of 0. Counted from the valence-band top, the runs put the level (0/−1) at 0.17 eV. In mid-gap the formation energy came out at 1.54 eV.", "With the Fermi level at the valence-band top, the formation energy is 4.64 eV at a charge of −3. By these runs that charge is never stable, and in a larger cell the defect may not keep it.", "No formation energy is given at a charge of +1, where the spin that lay lowest in PBEsol had some of its charge in a band, so that the one that was kept may be an excited state.", "The level (−1/−2) lies inside r²SCAN's own conduction band, and would leave the gap if it moved with that edge to HSE06's.", "The chemical potentials rest on energies at 0 K in r²SCAN, by our DFT code, of the elements, the host and any competing phases, each relaxed within its symmetry and searched for lower magnetic states in small cells. Those phases were picked from lists of known and predicted crystals by earlier calculations and learned potentials' estimates, so one may have been missed. Unmeasured cells that seem to be only the host with a little of the guest weren't counted."], "on HSE06": ["Our DFT code then relaxed the perfect cell and seven of the defect's structures in HSE06, on the same lattice. The perfect cell's atoms hardly moved. The valence-band top is the perfect cell's highest level, moved by HSE06's step from its k-point to the true top, and the gap of 0.8 eV is HSE06's by our DFT code.", "The study in r²SCAN has these doubts. At a charge of 0 the larger supercell gave no usable energy for its lowest state, so that charge's energy and levels aren't settled. That charge may be the lowest in mid-gap, so the energy there isn't settled. The hybrid started only from its structures, so a level beside a charge of 0 isn't settled here either.", "At each structure's end our DFT code searched for a lower electronic state, with the net spin free. The atoms were held in that search, so it can miss a state that is lower only once they have moved. At a charge of +1 it found a state 0.18 eV lower, with a net moment of 4.0 μB, which isn't counted, since a carrier is in a band or a wide orbital there, which gains too much by exchange with itself in so small a cell.", "With r²SCAN, VASP also relaxed the states that are stable or nearly so in a larger supercell, of 128 atoms whose images lie 16.1 Å apart, and corrected them likewise. That changed their energies by +0.16 eV at −1 and −0.04 eV at −2. In that cell they and the perfect crystal were last relaxed with four k-points in place of one, which by itself changed their energies by up to 0.06 eV. One more state was run in that cell, but at a charge of 0, a carrier that was held in the first cell didn't stay localised there by our test, which can be too strict, so its energy is less sure. HSE06 wasn't run in that cell, and its energies at those charges are given the same changes. A still larger cell might move a level by up to as much again, either way. Any other charge takes the change of the nearest one that was repeated.", "As the Fermi level rises through the gap, the defect's charge seems to go from 0 to −1, then −2. (0/−1) isn't settled, and came out 0.09 eV above the valence-band top and 0.66 eV below the conduction-band bottom. (−1/−2) lies 0.50 eV above the valence-band top and 0.26 eV below the conduction-band bottom. No positive state was found to be stable in the gap.", "Counting from the valence-band top, the study from r²SCAN's energies, in the same gap, has (0/−1) at 0.17 eV; (−1/−2) at 0.63 eV. Not all of that study's levels are settled.", "At a charge of 0, with three unpaired electrons and 79% of the atoms' spin on one Mn, it has 4 Ge at 2.47 to 2.50 Å, where Ge had 4 Ge at 2.46 Å. At a charge of −1, with four unpaired electrons and 89% of the atoms' spin on one Mn, it has 4 Ge at 2.46 Å, where Ge had 4 Ge at 2.46 Å. At a charge of −2, with five unpaired electrons and 88% of the atoms' spin on one Mn, it has 4 Ge at 2.42 to 2.46 Å, where Ge had 4 Ge at 2.46 Å.", "In HSE06 some of the charge is in a band at a charge of −3, so that state is left out.", "The defect's own relaxation in HSE06 gained 0.08 eV at +1, 0.05 eV at 0, 0.03 eV at −1 and 0.02 eV at −2.", "At a charge of −2 the defect can capture a hole from the valence-band top, which frees 0.50 eV. The atoms then move, by 1.9 amu^½ Å in mass-weighted distance, and give 0.11 eV to phonons. By the forces that set off that motion, the phonons' mean energy is 27 meV. Any error in HSE06's gap passes into these energies. This isn't the light of a transition within Mn's own d or f shells, which wasn't calculated. This hybrid's light, as it's calculated here, wasn't checked against measurement. In r²SCAN a larger supercell with four k-points makes the relaxation energy 67% lower. With those four the defect's level is a partly filled band, which can hide a real Jahn–Teller distortion, so that cell's value may itself be too low. Neither cell's value is known to be right. This capture's own is the first cell's, so it and the distance, Huang–Rhys factor, barrier and emission that go with it can't be trusted. The zero-phonon line doesn't depend on it.", "Where Mn has a partly filled d or f shell, its levels are less sure, since its starting structures and spins come from semilocal functionals, and a hybrid too can misplace such a shell. That near the conduction-band bottom, and at so high a charge, (−1/−2) may not lie in the gap at all, given the error of the correction for the cell's size."], "on DD-RSH-CAM": ["Our DFT code then relaxed the perfect cell and seven of the defect's structures in DD-RSH-CAM, on the same lattice. The perfect cell's atoms hardly moved. The valence-band top is the perfect cell's highest level, moved by DD-RSH-CAM's step from its k-point to the true top, and the gap of 0.7 eV is DD-RSH-CAM's by our DFT code. DD-RSH-CAM's share of exact exchange falls from 100% at short range to 6% at long range, which is the inverse of the crystal's electronic permittivity, and is half way between at 0.4 Å.", "The study in r²SCAN has these doubts. At a charge of 0 the larger supercell gave no usable energy for its lowest state, so that charge's energy and levels aren't settled. That charge may be the lowest in mid-gap, so the energy there isn't settled. The hybrid started only from its structures, so a level beside a charge of 0 isn't settled here either.", "At each structure's end our DFT code searched for a lower electronic state, with the net spin free. The atoms were held in that search, so it can miss a state that is lower only once they have moved. At a charge of +1 the state that counts is that search's, with four unpaired electrons, and lies 0.41 eV below the state with two unpaired electrons from which the search began, which is part of its gain on relaxing.", "With r²SCAN, VASP also relaxed the states that are stable or nearly so in a larger supercell, of 128 atoms whose images lie 16.1 Å apart, and corrected them likewise. That changed their energies by +0.16 eV at −1 and −0.04 eV at −2. In that cell they and the perfect crystal were last relaxed with four k-points in place of one, which by itself changed their energies by up to 0.06 eV. One more state was run in that cell, but at a charge of 0, a carrier that was held in the first cell didn't stay localised there by our test, which can be too strict, so its energy is less sure. DD-RSH-CAM wasn't run in that cell, and its energies at those charges are given the same changes. A still larger cell might move a level by up to as much again, either way. Any other charge takes the change of the nearest one that was repeated.", "As the Fermi level rises through the gap, the defect's charge seems to go from 0 to −1, then −2. (0/−1) isn't settled, and came out 0.07 eV above the valence-band top and 0.64 eV below the conduction-band bottom. (−1/−2) lies 0.48 eV above the valence-band top and 0.24 eV below the conduction-band bottom. No positive state was found to be stable in the gap (though the crossing (+1/0) lies only 0.05 eV inside the valence band).", "Counting from the valence-band top, the study from r²SCAN's energies, in HSE06's gap of 0.8 eV, has (0/−1) at 0.17 eV; (−1/−2) at 0.63 eV. That puts (0/−1) 0.59 eV and (−1/−2) 0.13 eV below HSE06's conduction-band bottom. Not all of that study's levels are settled.", "At a charge of 0, with three unpaired electrons and 76% of the atoms' spin on one Mn, it has 4 Ge at 2.51 to 2.55 Å, where Ge had 4 Ge at 2.46 Å. At a charge of −1, with four unpaired electrons and 88% of the atoms' spin on one Mn, it has 4 Ge at 2.49 Å, where Ge had 4 Ge at 2.46 Å. At a charge of −2, with five unpaired electrons and 92% of the atoms' spin on one Mn, it has 4 Ge at 2.45 to 2.48 Å, where Ge had 4 Ge at 2.46 Å.", "In DD-RSH-CAM some of the charge is in a band at a charge of −3, so that state is left out.", "The defect's own relaxation in DD-RSH-CAM gained 0.59 eV at +1, 0.14 eV at 0, 0.09 eV at −1 and 0.07 eV at −2.", "At a charge of −2 the defect can capture a hole from the valence-band top, which frees 0.48 eV. The atoms then move, by 1.8 amu^½ Å in mass-weighted distance, and give 0.09 eV to phonons. Any error in DD-RSH-CAM's gap passes into these energies. With the atoms held, the captured hole's level lies near its band as the supercell's own run has that, which needn't be at the edge from which these energies count. So it may be mixed with that band's states, which would weaken the forces, and the phonons' energy, the Huang–Rhys factor and any emission's width aren't settled. This isn't the light of a transition within Mn's own d or f shells, which wasn't calculated. This hybrid's light, as it's calculated here, wasn't checked against measurement. In r²SCAN a larger supercell with four k-points makes the relaxation energy 67% lower. With those four the defect's level is a partly filled band, which can hide a real Jahn–Teller distortion, so that cell's value may itself be too low. Neither cell's value is known to be right. This capture's own is the first cell's, so it and the distance, Huang–Rhys factor, barrier and emission that go with it can't be trusted. The zero-phonon line doesn't depend on it.", "Where Mn has a partly filled d or f shell, its levels are less sure, since its starting structures and spins come from semilocal functionals, and a hybrid too can misplace such a shell. That near the conduction-band bottom, and at so high a charge, (−1/−2) may not lie in the gap at all, given the error of the correction for the cell's size."]}, "run_times": ["HSE06 single point, with a search for lower states, in our DFT code (54 atoms): 15 s on one H200.", "HSE06 relaxation, with a search for lower states, in our DFT code, 2 runs (54 atoms): 12 to 20 s each on one H100.", "HSE06 band edges of the host in our DFT code (2 atoms): 5 s on 16 vCPUs (AMD EPYC).", "HSE06 relaxation, with a search for lower states, in our DFT code, 6 runs (54 atoms): 22 to 49 s each on one H200.", "DD-RSH-CAM single point, with a search for lower states, in our DFT code (54 atoms): 23 s on one H100.", "DD-RSH-CAM relaxation, with a search for lower states, in our DFT code, 8 runs (54 atoms): 14 to 49 s each on one H200.", "DD-RSH-CAM band edges of the host in our DFT code (2 atoms): 5 s on 16 vCPUs (AMD EPYC).", "HSE06 single point, with a search for lower states, in our DFT code (54 atoms): 386 s on 8 vCPUs (Intel Xeon).", "DD-RSH-CAM single point, with a search for lower states, in our DFT code (54 atoms): 609 s on 8 vCPUs (Intel Xeon).", "HSE06 single point of a reference in our DFT code, 2 runs (2 to 29 atoms): 18 to 716 s each on 8 vCPUs (AMD EPYC).", "r²SCAN single point, with a search for lower states, in our DFT code, 4 runs (54 atoms): 45 to 103 s each on 8 vCPUs (AMD EPYC).", "r²SCAN single point of a reference in our DFT code, 2 runs (2 to 29 atoms): 3 to 75 s each on 8 vCPUs (AMD EPYC)."]}